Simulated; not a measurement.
{"subject": "Segregation of Cl in place of Si to the coincidence interface of C54 TiSi2(001) with N-terminated wurtzite AlN(000-1)", "series": ["Guests in place of Si at the coincidence interface of C54 TiSi2(001) with N-terminated wurtzite AlN(000-1), in which the guest changes", "Cl in place of Si at the interfaces of TiSi2 (C54), in which the other material or the faces that meet changes"], "method": "Plane-wave PAW r²SCAN, at a cutoff of 510 eV, with no spin–orbit coupling, zero-point energy or entropy. The periodic cell has 153 sites and one guest for every 0.79 nm² of the interface, 9.5 Å from its images. Its size is fixed, and its second interface, whose atoms are held, is 15.0 Å away across the TiSi2. The learned potential PET-MAD proposed forms at the interface from 76 starts. r²SCAN relaxed 7 of those forms, mostly the likeliest to be lowest. The perfect crystal, in a cell of 96 sites, was searched likewise. Throughout, the perfect crystal included, the guest replaces one Si atom. It may prefer another sort of site, which isn't compared here. A guest beside a vacancy wasn't tried, and a large one may lie lower there. Nor was it tried on the sites of the AlN or inside that, where it may lie lower. Relaxations ran to 0.015 eV/Å, looser than the program's default, on 6 k-points with a Gaussian smearing of 0.25 eV. Each energy is a single point on 28 k-points, at a smearing of 0.15 eV, with a search for lower electronic states, extrapolated to no smearing. In those the program solves a few k-points and interpolates to the rest, which isn't its default, and the search's trials take a coarser mesh. The other cells' meshes are about as dense. The other methods are such single points on r²SCAN's lowest structures, scaled to their own volume of TiSi2: PBEsol (480 eV, lengths × 0.996) and RPBE (480 eV, lengths × 1.0114). Neighbours are an element's atoms up to 1.25 times as far as its nearest. A segregation energy is a form's energy less that of the guest's lowest form in the perfect crystal, so a negative one means that the interface binds it. Whether the guest would dissolve or precipitate isn't tested.", "known_errors": "In our tests on 6 cases at interfaces, twice the area moved the lowest segregation energy by 0.04 eV on average (8% of the mean size, and at most 0.11 eV), and the change in the work of separation by 0.07 eV on average (8% of the mean size, and at most 0.18 eV). Harder searches on other potentials found a form over 0.05 eV lower, in the bulk or at the interface, in none of 20 random cases, and on the faces in 4 of 20. None of those tests had a compound wire or SiO2. ", "lab_check": "Too few measurements could be compared to pass or fail our segregation energies at interfaces. Against the only one, a loosely measured enthalpy at Al's interface with Al₂O₃, r²SCAN bound the guest too weakly, by 57% of the measured size.", "clean_interface": {"method": "r²SCAN", "surface_cells_of_wire_and_partner": [4, 9], "angle_between_their_shortest_lattice_vectors_deg": 0.1, "wire_strain_percent": 0, "partner_principal_strains_percent": [2.5, 1.9], "wire_thickness_A": 15.0, "partner_thickness_A": 10.2, "wire_atoms_in_a_full_layer": 12, "wire_atoms_added_at_the_interface": -3, "wires_outer_layers": [{"atoms": 9, "spacing_from_the_partners_first_layer_A": 1.87}], "pairs_across_the_interface": {"Si-Al": {"shortest_A": 2.66, "within_2.78_A": {"pairs_per_nm2": 6.4, "mean_A": 2.73}}, "Si-N": {"shortest_A": 1.81, "within_2.18_A": {"pairs_per_nm2": 7.6, "mean_A": 1.86}}, "Ti-Al": {"shortest_A": 2.98, "within_3.37_A": {"pairs_per_nm2": 11.4, "mean_A": 3.1}}, "Ti-N": {"shortest_A": 2.06, "within_2.77_A": {"pairs_per_nm2": 3.8, "mean_A": 2.1}}}, "work_of_separation_J_m2": 3.67, "parted_face": "The faces keep the interface's own arrangement or number of atoms, so they aren't both perfect.", "work_of_adhesion_against_a_perfect_face_J_m2": 3.33, "work_of_parting_one_layer_within_the_wire_J_m2": 2.98, "found_by": "learned potentials' searches over translations and the number of the wire's formula units, with the lowest forms relaxed in r²SCAN. The orientation and termination were chosen, and the interface was kept sharp.", "antisites": "Unlike atoms of the wire have changed places beside the clean interface, so some may lie on the other element's sites. Sites here are named by their atoms in the clean cell. So a guest or vacancy in such an atom's place is really on the other sublattice, and its binding includes that antisite's removal, while the other element in its place restores the crystal's order."}, "in_the_perfect_crystal": [{"form": "in place of Si", "r²SCAN": {"site_without_the_guest": {"neighbours": "5 Si at a mean 2.66 Å and 5 Ti at a mean 2.67 Å", "Voronoi_volume_A3": 13.9}, "guest_to_neighbours_A": {"Ti": [2.49, 2.5, 2.67, 2.67, 2.75], "Si": [2.79, 2.79, 2.79, 2.94, 2.94, 3.22, 3.22, 3.24, 3.24]}, "guest_Voronoi_volume_A3": 14.9, "largest_move_of_the_host_A": 0.28, "guest_Bader_charge_e": -0.83}}], "at_the_interface": [{"form": "in place of Si, 1.1 Å from the plane", "such_places_per_nm2": 1.27, "r²SCAN": {"site_without_the_guest": {"neighbours": "1 N at a mean 1.85 Å and 3 Si at a mean 2.64 Å", "Voronoi_volume_A3": 15.9}, "guest_off_that_site_A": 0.65, "guest_to_neighbours_A": {"Ti": [2.39, 2.45, 2.67], "N": [2.77, 3.08, 3.18], "Si": [2.87, 3.13, 3.47, 3.48, 3.57], "Al": [3.01, 3.15, 3.65]}, "guest_Voronoi_volume_A3": 20.0, "largest_move_of_the_host_A": 0.65, "guest_Bader_charge_e": -0.77, "segregation_energy_eV": -1.59}}, {"form": "in place of Si, 1.1 Å from the plane", "such_places_per_nm2": 1.27, "r²SCAN": {"site_without_the_guest": {"neighbours": "1 N at a mean 1.86 Å and 3 Si at a mean 2.63 Å", "Voronoi_volume_A3": 15.7}, "guest_off_that_site_A": 0.66, "guest_to_neighbours_A": {"Ti": [2.39, 2.45, 2.67], "Al": [2.76], "N": [2.76, 3.11, 3.15], "Si": [2.85, 3.13, 3.46, 3.49, 3.55]}, "guest_Voronoi_volume_A3": 19.8, "largest_move_of_the_host_A": 0.62, "guest_Bader_charge_e": -0.78, "segregation_energy_eV": -1.57}}, {"form": "in place of Si, 0.8 Å from the plane", "such_places_per_nm2": 1.27, "r²SCAN": {"site_without_the_guest": {"neighbours": "1 N at a mean 1.82 Å, 2 Ti at a mean 2.51 Å and 2 Si at a mean 2.67 Å", "Voronoi_volume_A3": 15.7}, "guest_off_that_site_A": 0.66, "guest_to_neighbours_A": {"Ti": [2.32, 2.41, 2.43], "N": [2.62, 3.07, 3.15], "Al": [2.86, 2.94], "Si": [3.13, 3.17, 3.39, 3.47, 3.51, 3.52, 3.66, 3.66]}, "guest_Voronoi_volume_A3": 18.2, "largest_move_of_the_host_A": 0.7, "guest_Bader_charge_e": -0.79, "segregation_energy_eV": -1.48}}, {"form": "in place of Si, 0.8 Å from the plane", "such_places_per_nm2": 1.27, "r²SCAN": {"site_without_the_guest": {"Voronoi_volume_A3": 15.4}, "guest_off_that_site_A": 0.61, "guest_to_neighbours_A": {"Ti": [2.31, 2.42, 2.42], "N": [2.6, 3.09, 3.15], "Al": [2.69, 3.34], "Si": [3.16, 3.19, 3.39, 3.46, 3.49, 3.51, 3.65, 3.66]}, "guest_Voronoi_volume_A3": 18.1, "largest_move_of_the_host_A": 0.68, "guest_Bader_charge_e": -0.8, "segregation_energy_eV": -1.34}}, {"form": "in place of Si, 1.1 Å from the plane", "such_places_per_nm2": 1.27, "r²SCAN": {"site_without_the_guest": {"neighbours": "1 N at a mean 1.90 Å, 2 Si at a mean 2.52 Å and 3 Ti at a mean 2.70 Å", "Voronoi_volume_A3": 16.4}, "guest_off_that_site_A": 0.66, "guest_to_neighbours_A": {"Ti": [2.45, 2.45, 2.69], "Si": [2.78, 3.0, 3.37], "N": [2.8, 3.08, 3.25], "Al": [2.81]}, "guest_Voronoi_volume_A3": 19.9, "largest_move_of_the_host_A": 0.81, "guest_Bader_charge_e": -0.78, "segregation_energy_eV": -1.31}}, {"form": "in place of Si, 1.1 Å from the plane (the roomiest site)", "such_places_per_nm2": 1.27, "r²SCAN": {"site_without_the_guest": {"neighbours": "1 N at a mean 1.90 Å, 2 Si at a mean 2.52 Å and 4 Ti at a mean 2.83 Å", "Voronoi_volume_A3": 16.5}, "guest_off_that_site_A": 0.66, "guest_to_neighbours_A": {"Ti": [2.44, 2.45, 2.7], "Si": [2.76, 2.99, 3.37], "N": [2.78, 3.08, 3.26], "Al": [3.0, 3.26, 3.7]}, "guest_Voronoi_volume_A3": 19.9, "largest_move_of_the_host_A": 0.82, "guest_Bader_charge_e": -0.77, "segregation_energy_eV": -1.29}}, {"form": "in place of Si, 3.1 Å from the plane (the tightest site)", "such_places_per_nm2": 1.27, "r²SCAN": {"site_without_the_guest": {"neighbours": "5 Si at a mean 2.70 Å and 6 Ti at a mean 2.65 Å", "Voronoi_volume_A3": 13.6}, "guest_off_that_site_A": 0.32, "guest_to_neighbours_A": {"Ti": [2.42, 2.44, 2.59, 2.69, 2.75], "Si": [2.76, 2.81, 2.88, 2.88, 2.94, 3.2, 3.23]}, "guest_Voronoi_volume_A3": 14.8, "largest_move_of_the_host_A": 0.7, "guest_Bader_charge_e": -0.87, "segregation_energy_eV": -0.22}}], "lowest_form": {"segregation_energy_eV": {"r²SCAN": -1.59, "PBEsol": -1.23, "RPBE": -1.61}, "agreement": "The methods agree on the sign. In r²SCAN, PBEsol and RPBE the interface binds the guest. They span 0.38 eV, or 24% of the largest."}, "cohesion": {"method": "The cell is parted between its two materials by 13 Å of vacuum, with a dipole correction, and relaxed. The change in the work of separation is the guest's energy on the faces less that in its lowest form at the interface (Rice and Wang's measure), so a positive one strengthens it and a negative one embrittles it. This is ideal brittle parting, with no plasticity, and it matters only as far as the guest gathers there. r²SCAN relaxed 5 forms on the faces, all but one from the potential. The two materials stay joined at the cell's second interface.", "lab_check": "This sort missed its lab check, of the sign of a guest's effect on adhesion. With the guest in the lowest form that counted on either face, r²SCAN (in some cases r²SCAN+rVV10) had the right sign in 12 of 13 cases where it lowers a measured adhesion, and in 6 of 11 where it raises one (3 of 11 before we found values on oxides' faces unsound, and stopped counting them). With the guest kept on the wire's face those were 9 of 13 and 9 of 11. Most of the measurements are loose, and a bare face can be far more reactive than a real one.", "doubts": ["Some of these results are doubtful; see the notes after them."], "with_the_guest_on_the_face_of_the_wire": {"form": "1.1 Å beyond the outermost plane of the face of TiSi2, with one Si site left empty 2.4 Å away", "r²SCAN": {"site_without_the_guest": {"neighbours": "3 Si at a mean 2.68 Å and 3 Ti at a mean 2.58 Å"}, "guest_off_that_site_A": 2.41, "guest_to_neighbours_A": {"Ti": [2.41, 2.42]}, "largest_move_of_the_host_A": 1.22, "guest_Bader_charge_e": -0.7, "change_in_work_function_eV": 0.06, "segregation_energy_eV": -4.33}, "change_in_work_of_separation_eV_per_guest": {"r²SCAN": -2.73, "PBEsol": -2.83, "RPBE": -2.75}}, "with_the_guest_on_the_face_of_the_other_material": {"form": "1.9 Å beyond the outermost plane of the face of AlN, with one Si site left empty on the other face", "r²SCAN": {"site_without_the_guest": {"neighbours": "3 Si at a mean 2.68 Å and 3 Ti at a mean 2.58 Å"}, "guest_to_neighbours_A": {"N": [1.8]}, "largest_move_of_the_host_A": 0.48, "guest_Bader_charge_e": -0.08, "change_in_work_function_eV": -0.02}}, "notes_on_the_results": {"doubts": ["A form that counts on the faces moves three or more of the host's atoms by over 0.6 Å in this narrow cell, so its energy may depend on the coverage. ", "In r²SCAN, PBEsol and RPBE, on the faces, the cell without the guest is magnetic, and the guest can change its moments.", "The clean TiSi2 parts more easily within itself, so this isn't where the joint would break, and its own atoms may also gain by staying on the other face.", "So its faces are metastable, and the value of a guest that disturbs them is unsure by up to about 1.1 eV."]}}, "structure": {"about": "The lowest form at the interface, relaxed in r²SCAN, in Å, from the guest outwards. The interface is normal to z.", "cell": [[9.515, 0.0, 0.0], [4.715, 8.265, 0.0], [1.303, 1.547, 25.13]], "atoms": "Cl 0.00 0.00 0.00; Ti 0.81 0.82 -2.09; Ti -0.51 2.39 0.04; Ti -2.52 -0.90 0.02; N 0.85 -0.64 2.56; Si -1.64 -0.59 -2.28; Al 0.85 1.20 2.63; N -0.71 2.12 2.12; Si 1.00 -2.01 -2.18; Al -0.76 -1.51 2.66; N -2.33 -0.62 2.07; Si 2.14 2.73 0.17; Si -1.55 2.24 -2.17; Si -1.32 -3.29 0.36; Al -2.28 1.20 2.58; Si 3.16 -0.46 -1.93; N 2.44 2.16 1.91; Al 2.42 -1.54 2.57; Si -3.31 2.22 0.17; N -0.76 -3.38 2.05; Si 0.76 3.54 -2.02; Ti -1.52 -3.31 -2.05; Si 3.22 2.06 -1.90; Ti -0.30 -1.25 -4.21; Ti -3.89 0.79 -1.94; N 3.97 -0.62 1.87; Si -0.39 1.51 -4.22; N 2.40 -3.40 2.00; Si 2.08 0.14 -4.19; Si -3.84 -1.94 -2.03; N 0.86 1.30 4.52; Al -0.77 3.93 2.63; Al 4.00 1.21 2.45; N -0.82 -1.58 4.55; Al 0.86 -0.62 4.79; Al -3.92 -1.53 2.56; Si -2.78 0.16 -4.24; Si -5.08 -0.94 0.08; Ti -3.96 -3.34 0.14; N -2.34 1.23 4.47; Al 2.33 3.97 2.63; N 2.52 -1.59 4.48; Si 2.04 -2.69 -4.21; Ti 2.03 2.86 -4.12; Al -0.75 2.15 5.05; Al -2.36 -0.61 5.01; Si -2.72 -2.60 -4.18; N -3.95 -3.36 2.19; Si -0.26 -3.99 -4.15; Ti -2.79 2.89 -4.17; Al 2.42 2.14 5.06; N 3.99 1.22 4.37; N -0.79 3.96 4.51; Al -0.76 -3.39 5.04; N -3.93 -1.52 4.47; Si 4.37 1.49 -4.12; N 5.62 2.15 1.92; Si -0.31 0.14 -6.32; N 2.39 3.95 4.50; Al 4.02 -0.61 5.01; Al 2.45 -3.39 5.03; Ti -5.13 -1.24 -4.13; Ti 2.05 -1.26 -6.30; Si 2.00 1.49 -6.28; Si -0.36 -2.67 -6.31; Si 5.52 3.70 -1.76; N 0.85 -0.59 6.82; Ti -0.36 2.90 -6.30; Ti -2.71 -1.26 -6.33; Si -2.77 1.50 -6.32; Al -3.92 -3.37 5.02; Ti -6.20 -3.21 -1.98; Al 5.54 3.97 2.57; N -2.35 -0.59 6.90; N -0.76 2.15 6.97; Al -0.74 -1.51 7.34; Al 0.83 1.20 7.48; N 2.42 2.15 6.97; Si -5.08 -4.00 -4.15; Si 4.45 0.15 -6.28; N -0.75 -3.38 6.92; Si 2.10 -4.00 -6.32; Al 5.57 2.12 5.00; Si -6.83 -3.92 0.29; Al 2.41 -1.51 7.37; Al -2.35 1.23 7.45; Si -2.66 -4.01 -6.29; N 4.02 -0.58 6.90; N 2.44 -3.38 6.91; N 5.55 3.97 4.45; Ti 4.40 2.87 -6.30; Si 0.82 -0.64 -8.39; Si -5.12 -2.64 -6.28; Al -0.78 3.98 7.50; Al -3.92 -1.52 7.44; Al 4.00 1.23 7.49; Ti -1.54 0.79 -8.41; N -3.91 -3.37 6.94; Si 0.86 2.21 -8.38; Si -1.48 -1.98 -8.45; Al 2.40 3.99 7.51; Ti 3.21 0.81 -8.41; N 5.57 2.13 6.89; Ti 0.86 -3.35 -8.44; Si 3.27 -1.95 -8.42; Si -1.59 3.54 -8.43; Si -3.95 -0.58 -8.42; N -0.77 -1.51 9.23; N 0.81 1.21 9.48; N 2.42 -1.52 9.25; Si 3.16 3.56 -8.45; N -2.36 1.23 9.34; Ti -3.90 -3.32 -8.40; Al 0.84 -0.71 9.89; Al 5.56 3.97 7.40; Al -2.31 -0.62 9.86; N -3.92 -1.50 9.33; Al -0.80 2.14 10.01; N 3.99 1.23 9.38; N -0.79 4.00 9.46; Si 5.62 2.21 -8.45; Al -0.65 -3.29 9.88; Ti 0.85 0.79 -10.42; N 2.40 4.01 9.46; Al 2.43 2.15 10.05; Si -1.56 -0.60 -10.52; Al 3.99 -0.63 9.90; Al 2.35 -3.31 9.90; Si 0.90 -1.95 -10.57; Si -1.54 2.18 -10.52; Si 3.18 -0.59 -10.53; Al -3.91 -3.30 9.99; Si 3.28 2.19 -10.56; Ti -1.51 -3.34 -10.67; Ti -3.92 0.79 -10.57; Si -3.86 -1.94 -10.55; N 5.56 3.98 9.25; Al 5.59 2.18 9.91; Si 0.81 -4.73 -10.62; Si -3.91 -4.73 -10.51; Si 0.93 -2.45 12.09; Si -1.60 -1.08 12.38; Ti 0.95 0.32 12.50; Si -0.30 1.45 -12.51; Si -1.27 1.73 12.49; Ti -6.27 -3.33 -10.57; Si 3.41 -1.06 12.37; Si 3.23 1.71 12.51; Ti -3.81 0.28 12.51; Ti -1.39 4.37 12.45; Si -3.78 -2.62 12.48; Ti 3.28 4.38 12.51; Si 5.63 2.93 12.37"}, "run_times": ["relaxations with the learned potential PET-MAD, which propose the guest's sites, 3 runs (96 to 153 atoms): 51 to 622 s each on 16 vCPUs (AMD EPYC, Intel Xeon).", "r²SCAN relaxation, 17 runs (96 to 153 atoms): 71 to 625 s each on 8 vCPUs (AMD EPYC, AMD EPYC 9755, Intel Xeon).", "r²SCAN single point, with a search for lower electronic states, in the DFT code, 2 runs (96 atoms): 318 to 926 s each on 8 vCPUs (AMD EPYC, Intel Xeon).", "PBEsol stresses of the perfect crystal, for its lattice, in the DFT code (6 atoms): 76 s on 16 vCPUs (AMD EPYC).", "PBEsol single point, with a search for lower electronic states, in the DFT code, 2 runs (96 atoms): 182 to 199 s each on 8 vCPUs (AMD EPYC).", "RPBE stresses of the perfect crystal, for its lattice, in the DFT code (6 atoms): 59 s on 16 vCPUs (AMD EPYC).", "RPBE single point, with a search for lower electronic states, in the DFT code, 2 runs (96 atoms): 148 to 330 s each on 8 vCPUs (AMD EPYC, Intel Xeon).", "r²SCAN single point, with a search for lower electronic states, in the DFT code, 4 runs (153 atoms): 48 to 148 s each on one H100.", "r²SCAN single point, with a search for lower electronic states, in the DFT code, 7 runs (153 atoms): 514 to 2,207 s each on 16 vCPUs (AMD EPYC, Intel Xeon, Intel Xeon 6975P-C).", "PBEsol single point, with a search for lower electronic states, in the DFT code (153 atoms): 340 s on 16 vCPUs (AMD EPYC 9755).", "PBEsol single point, with a search for lower electronic states, in the DFT code, 4 runs (153 atoms): 33 to 106 s each on one H100.", "RPBE single point, with a search for lower electronic states, in the DFT code (153 atoms): 726 s on 16 vCPUs (Intel Xeon).", "RPBE single point, with a search for lower electronic states, in the DFT code, 4 runs (153 atoms): 29 to 99 s each on one H100.", "r²SCAN relaxation, 4 runs (153 atoms): 38 to 56 s each on one H100.", "r²SCAN relaxation, 7 runs (153 atoms): 924 to 4,144 s each on 16 vCPUs (AMD EPYC, Intel Xeon, Intel Xeon 6975P-C, Intel Xeon Platinum 8488C)."]}